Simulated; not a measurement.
{"formula": "C8H8O4Zn", "space_group": "P-1", "property": "electric field gradients and quadrupole couplings", "method": {"name": "r²SCAN+rVV10", "program": "dft", "known_error": "In our tests on 74 crystals, 83 quadrupole couplings of various elements lay typically 10% from the measured ones, and within 25% four times in five, though small ones can be far off."}, "notes": ["The gradients are for atoms at rest. Vzz is the tensor's principal value of largest size. A coupling is the size of eQVzz/h, for the isotope's tabulated quadrupole moment Q (Stone, IAEA, INDC(NDS)-0833, 2021). A site's number counts its element's sites in the structure's order.", "Our tests had no ²H. Where water or a CH₃, NH₃ or NH₄ group turns, a measured coupling is an average, and can be far smaller.", "The remaining notes are on the crystal's structure and ground state.", "The gap in r²SCAN+rVV10 is typically 20 to 30% too narrow, by our tests."], "caution": "Some of these results are doubtful; see the notes after them.", "structure": {"cell": {"a": 4.835, "b": 6.562, "c": 12.778, "alpha": 98.78, "beta": 101, "gamma": 94}, "sites": [["Zn", "2i", 0.2371, 0.3123, 0.4198], ["H", "2i", 0.0391, 0.103, 0.6959], ["H", "2i", 0.0447, 0.8905, 0.8324], ["H", "2i", 0.1097, 0.1598, 0.9972], ["H", "2i", 0.1678, 0.5103, 0.7668], ["H", "2i", 0.1996, 0.5136, 0.9742], ["H", "2i", 0.4127, 0.9384, 0.8785], ["H", "2i", 0.3402, 0.7543, 0.2013], ["H", "2i", 0.5084, 0.5789, 0.8474], ["C", "2i", 0.184, 0.1924, 0.9257], ["C", "2i", 0.2234, 0.0101, 0.8455], ["C", "2i", 0.2341, 0.3887, 0.9132], ["C", "2i", 0.2489, 0.0736, 0.7364], ["C", "2i", 0.3395, 0.4512, 0.8192], ["C", "2i", 0.3469, 0.8969, 0.6665], ["C", "2i", 0.4516, 0.27, 0.7541], ["C", "2i", 0.4895, 0.3348, 0.6489], ["O", "2i", 0.1786, 0.7427, 0.6155], ["O", "2i", 0.2954, 0.2711, 0.567], ["O", "2i", 0.2929, 0.5448, 0.3482], ["O", "2i", 0.3914, 0.0918, 0.3346]], "relaxed_in": "r²SCAN+rVV10", "starting_structure": "a measured one from the Crystallography Open Database"}, "values": {"sites": {"Zn": {"Vzz_1e21_V_per_m2": -3.52, "asymmetry": 0.65, "Vzz_axis": "at 15° to its shortest bond (to O)", "isotope": "67Zn", "quadrupole_coupling_size_MHz": 10.4, "highest_NQR_line_MHz": 2.92}, "H1": {"Vzz_1e21_V_per_m2": 2.65, "asymmetry": 0.04, "isotope": "2H", "quadrupole_coupling_size_MHz": 0.183, "highest_NQR_line_MHz": 0.139}, "H2": {"Vzz_1e21_V_per_m2": 2.71, "asymmetry": 0.04, "isotope": "2H", "quadrupole_coupling_size_MHz": 0.187, "highest_NQR_line_MHz": 0.142}, "H3": {"Vzz_1e21_V_per_m2": 2.88, "asymmetry": 0.07, "isotope": "2H", "quadrupole_coupling_size_MHz": 0.199, "highest_NQR_line_MHz": 0.153}, "H4": {"Vzz_1e21_V_per_m2": 2.63, "asymmetry": 0.05, "isotope": "2H", "quadrupole_coupling_size_MHz": 0.182, "highest_NQR_line_MHz": 0.139}, "H5": {"Vzz_1e21_V_per_m2": 2.85, "asymmetry": 0.06, "isotope": "2H", "quadrupole_coupling_size_MHz": 0.197, "highest_NQR_line_MHz": 0.151}, "H6": {"Vzz_1e21_V_per_m2": 2.68, "asymmetry": 0.03, "isotope": "2H", "quadrupole_coupling_size_MHz": 0.185, "highest_NQR_line_MHz": 0.14}, "H7": {"Vzz_1e21_V_per_m2": 2.66, "asymmetry": 0.03, "isotope": "2H", "quadrupole_coupling_size_MHz": 0.184, "highest_NQR_line_MHz": 0.139}, "H8": {"Vzz_1e21_V_per_m2": 2.74, "asymmetry": 0.03, "isotope": "2H", "quadrupole_coupling_size_MHz": 0.189, "highest_NQR_line_MHz": 0.143}, "C1": {"Vzz_1e21_V_per_m2": 2.17, "asymmetry": 0.8}, "C2": {"Vzz_1e21_V_per_m2": 0.69, "asymmetry": 0.54}, "C3": {"Vzz_1e21_V_per_m2": 2.74, "asymmetry": 0.53}, "C4": {"Vzz_1e21_V_per_m2": -1.06, "asymmetry": 0.44}, "C5": {"Vzz_1e21_V_per_m2": 0.9, "asymmetry": 0.79}, "C6": {"Vzz_1e21_V_per_m2": 4.18, "asymmetry": 0.54}, "C7": {"Vzz_1e21_V_per_m2": -0.79, "asymmetry": 0.66}, "C8": {"Vzz_1e21_V_per_m2": 4.17, "asymmetry": 0.62}, "O1": {"Vzz_1e21_V_per_m2": -11.2, "asymmetry": 0.94, "isotope": "17O", "quadrupole_coupling_size_MHz": 6.9, "highest_NQR_line_MHz": 1.84}, "O2": {"Vzz_1e21_V_per_m2": -11.0, "asymmetry": 0.98, "isotope": "17O", "quadrupole_coupling_size_MHz": 6.81, "highest_NQR_line_MHz": 1.81}, "O3": {"Vzz_1e21_V_per_m2": -11.7, "asymmetry": 0.91, "isotope": "17O", "quadrupole_coupling_size_MHz": 7.25, "highest_NQR_line_MHz": 1.95}, "O4": {"Vzz_1e21_V_per_m2": -10.7, "asymmetry": 0.93, "isotope": "17O", "quadrupole_coupling_size_MHz": 6.6, "highest_NQR_line_MHz": 1.77}}}, "ground_state": {"method": "r²SCAN+rVV10", "program": "dft", "energy_above_hull_meV_per_atom": 151, "magnetic_order": "none"}, "notes_on_the_results": {"notes": ["Where the asymmetry is near 1, Vzz's sign and axis say little.", "The remaining notes are on the crystal's structure and ground state.", "Its volume ends 7% smaller than in the measured structure from which it began. The calculation leaves out thermal and zero-point expansion."]}, "run_times": {"this_property": ["r²SCAN+rVV10 single point with electric field gradients (42 atoms, 120 k-points): 24 s on 16 vCPUs (AMD EPYC)."]}}